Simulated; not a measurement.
{"material": "amorphous SiO₂/largely crystalline HfO₂ with an oxide layer of 75% Ge and 25% Be", "family": "dipole layers between amorphous silica and largely crystalline hafnia", "design": {"dopant": "Ge", "codopant": "Be", "share": 25}, "added_cations_1e14_per_cm2": {"Be": 1.81, "Ge": 5.44}, "method": "Learned potentials made this structure. NEP89 quenched the two films, and PET-MAD relaxed them, and then, with every mass set to 25 u, melted the middle of the stack at 5000 K, held it at 3200 K for 4.5 ps, cooled it to 1400 K in 9 ps and then to 100 K, and relaxed it. r²SCAN at 500 eV (PAW, Γ point, dipole correction) then relaxed it for up to 12 steps, towards 0.12 eV/Å. Atoms tagged 0 stayed where the potentials put them, and those tagged 2 moved as one body. The undoped stacks' and crystalline oxides' values were calculated beforehand in the DFT code, with the same PAW files. A threshold shift is the vacuum step of a blank, which is the same stack with a layer of HfO₂, less this stack's.", "check_against_measurements": "This method missed its check: for six elements, differences between mean shifts were 0.32 V off, where 0.25 was allowed and predicting no change gives 0.44. That supports a large change's direction, and not its size. The other quantities are unchecked. No measured shift was compared for Be. No measured shift was compared for Ge.", "limits": "There is no silicon channel, gate metal or fixed charge, and the layer was put at the interface by hand. The potentials have no explicit long-range electrostatics. PET-MAD's energies favour large dipoles more than r²SCAN's do, so it probably exaggerates differences between layers. The slab's free faces can set its gap. The melt's height is fixed by an assumed volume for each oxide, which the added thickness mostly repeats.", "note": "This is one small glass. Its step scatters from glass to glass by 0.6 to 1.2 V, depending on the layer, so only the mean of many is a prediction. A state's shares are as the DFT code divides it among the atoms, and another division would give other shares.", "zero_of_the_shifts": "The blank only adds HfO₂ to HfO₂, which should shift nothing, yet its vacuum step lies 0.26 ± 0.05 V from that of the stack with no layer, for an unknown cause. So the zero of these shifts is unsure by about that much, and those from the blank were mostly more negative than the measured ones. This layer's mean shift is negative from the blank and positive from the stack with no layer, so the calculation doesn't show which way it moves a threshold.", "threshold_shift_of_all_cells_V": {"mean": -0.013, "standard_error": 0.083, "cells": 125, "mean_from_the_stack_with_no_layer": 0.26}, "r2SCAN": {"vacuum_step_hafnia_less_silica_eV": -1.756, "slab_gap_eV": 4.094, "highest_filled_state_shares": {"Si": 0.0, "O": 0.95, "Hf": 0.04, "Ge": 0.0, "Be": 0.0}, "lowest_empty_state_shares": {"Si": 0.01, "O": 0.56, "Hf": 0.24, "Ge": 0.18, "Be": 0.01}, "threshold_shift_V": 0.13, "largest_force_left_eV_per_angstrom": 0.698, "dopants": {"Be": {"effective_coordination_number": 2.84, "oxygen_bond_angstrom": 1.55, "share_of_its_oxygens_on_Si": 0.6, "share_of_its_oxygens_on_Hf": 0.4}, "Ge": {"effective_coordination_number": 4.05, "oxygen_bond_angstrom": 1.761, "share_of_its_oxygens_on_Si": 0.25, "share_of_its_oxygens_on_Hf": 0.5}}, "Si_O_Si_bridges": 42, "oxygens_on_one_Si": 12, "O_O_bonds": 0}, "structure_from_the_learned_potentials": {"cell_angstrom": [10.5, 10.5, 29.0], "elements": "Si Si O O Si O O Si O Si Si Si O O O O Si Si O O O O Si O O O O O Si O Si O O O O O Si O Si O Si O O O O O O O O O Si O Si Si Si Si O Si O O O O O Si Si O O O O O O Si O O O O O O Hf O O O O O Hf O O Hf O Hf O O Hf O O O Hf Hf O Hf Hf O O Hf O O O O Hf Hf O Hf Hf Hf O O O O Hf O O O O O O O Hf O Hf Hf O O Hf O O O O Hf Hf Hf O Hf O O O Ge O O O O Ge O Be Ge O O O O Ge Ge Ge Be O O O O", "tags": "1001111011100101110100101010010110101001110001111110100011100001001110101122122121122222211111211212222112122221212111122211111121222121212111221111111111111111111111", "positions_angstrom": [[9.167, 6.456, 13.993], [10.06, 7.42, 6.429], [2.42, 7.739, 7.568], [3.706, 8.123, 9.899], [10.376, 1.195, 14.815], [0.52, 3.432, 9.523], [6.025, 5.524, 10.417], [6.4, 3.985, 6.976], [5.721, 10.433, 10.885], [1.848, 1.571, 12.315], [8.066, 2.376, 11.609], [7.18, 6.887, 6.123], [9.618, 8.591, 7.481], [3.29, 1.524, 13.055], [2.889, 2.609, 8.492], [0.706, 9.421, 9.799], [0.381, 3.642, 11.106], [7.272, 4.69, 9.758], [6.654, 5.325, 6.033], [0.276, 5.195, 11.415], [2.307, 5.9, 5.772], [6.117, 7.909, 5.393], [4.729, 4.97, 11.296], [0.992, 3.598, 6.966], [3.981, 4.114, 10.159], [8.722, 7.001, 5.564], [10.105, 7.482, 10.613], [6.251, 1.048, 8.54], [8.091, 9.01, 7.846], [4.828, 3.965, 12.543], [3.432, 8.661, 8.418], [1.935, 0.792, 10.881], [0.801, 1.14, 13.468], [0.709, 1.144, 8.413], [7.224, 3.38, 10.687], [4.889, 4.062, 7.545], [9.5, 6.124, 11.127], [2.571, 5.163, 8.246], [4.986, 8.916, 6.018], [1.967, 8.192, 11.831], [1.586, 0.175, 9.382], [10.162, 9.446, 12.285], [0.806, 8.001, 5.525], [0.138, 6.085, 7.19], [6.625, 2.439, 6.395], [7.267, 9.272, 12.696], [8.045, 1.022, 10.723], [8.63, 6.324, 12.47], [9.6, 2.856, 11.701], [8.611, 5.537, 9.949], [3.518, 7.817, 11.471], [2.778, 10.134, 8.411], [0.529, 8.639, 11.187], [1.266, 2.675, 8.301], [3.678, 4.028, 8.612], [6.469, 0.862, 6.915], [3.861, 6.27, 11.75], [5.765, 9.807, 12.39], [7.431, 2.219, 13.079], [7.447, 4.266, 8.175], [7.717, 10.283, 6.859], [4.834, 8.659, 7.624], [3.55, 8.438, 5.331], [6.912, 0.277, 9.84], [1.484, 5.181, 7.021], [7.299, 7.582, 7.609], [1.659, 3.122, 11.932], [7.714, 9.459, 9.338], [4.527, 2.712, 14.865], [5.354, 0.035, 5.99], [4.562, 8.701, 12.367], [2.321, 7.546, 5.953], [5.416, 2.196, 18.428], [0.185, 6.608, 18.894], [3.708, 4.364, 23.618], [6.153, 7.858, 23.666], [7.892, 1.036, 20.071], [6.473, 6.106, 21.854], [7.59, 0.858, 22.133], [0.422, 5.025, 16.585], [3.752, 6.103, 21.657], [8.534, 2.758, 18.002], [3.232, 10.063, 17.731], [9.006, 9.606, 21.657], [7.59, 4.357, 22.14], [8.96, 7.859, 23.614], [3.707, 0.859, 23.609], [2.341, 7.855, 22.135], [6.148, 0.854, 23.658], [1.261, 4.513, 18.414], [4.746, 5.395, 15.408], [0.987, 2.445, 18.466], [8.355, 9.703, 19.452], [4.893, 7.716, 19.789], [8.954, 0.86, 23.61], [6.922, 3.387, 16.157], [4.212, 9.536, 19.505], [10.254, 6.106, 23.242], [5.515, 5.599, 17.947], [2.341, 4.358, 22.14], [5.006, 9.604, 23.237], [6.472, 2.608, 21.851], [1.226, 9.607, 21.855], [6.653, 3.783, 18.388], [8.442, 9.33, 17.559], [6.152, 4.353, 23.669], [10.239, 4.281, 19.671], [9.0, 2.612, 21.657], [5.004, 6.105, 23.245], [2.338, 0.858, 22.138], [3.751, 2.614, 21.659], [8.863, 5.951, 19.508], [7.593, 7.856, 22.139], [3.841, 2.687, 19.44], [1.222, 6.106, 21.848], [2.897, 0.868, 19.869], [0.697, 0.707, 16.148], [7.99, 7.762, 19.989], [9.543, 2.301, 19.588], [8.958, 4.364, 23.615], [3.754, 9.604, 21.653], [1.221, 2.607, 21.848], [8.186, 5.328, 17.754], [1.285, 8.729, 17.263], [2.641, 6.223, 18.19], [9.743, 2.636, 15.164], [1.33, 0.483, 17.981], [9.069, 0.247, 14.478], [10.253, 9.606, 23.244], [4.205, 5.926, 19.577], [0.903, 7.854, 23.665], [0.897, 0.858, 23.667], [5.003, 2.607, 23.244], [5.153, 4.2, 19.907], [0.901, 4.354, 23.665], [7.707, 4.331, 20.063], [3.71, 7.857, 23.608], [6.476, 1.966, 14.794], [10.252, 2.607, 23.242], [6.616, 9.3, 16.926], [10.235, 0.258, 19.194], [8.88, 4.068, 16.24], [6.477, 9.605, 21.846], [9.0, 6.108, 21.657], [8.416, 5.394, 14.896], [5.419, 6.572, 16.476], [3.204, 3.619, 17.467], [2.347, 4.357, 14.837], [5.358, 0.339, 13.587], [4.5, 8.108, 16.847], [8.853, 9.376, 13.426], [2.592, 4.367, 19.988], [4.1, 2.887, 13.273], [3.755, 4.004, 15.821], [6.548, 0.424, 15.924], [6.79, 7.487, 16.042], [9.006, 7.997, 14.465], [3.114, 9.886, 14.932], [1.388, 5.782, 15.237], [1.551, 7.586, 18.567], [2.913, 8.769, 16.21], [3.833, 0.312, 13.987], [6.129, 9.802, 18.829], [2.415, 7.164, 15.487], [0.269, 6.13, 13.985], [2.35, 8.296, 19.925]]}, "structure_after_r2SCAN": {"cell_angstrom": [10.5, 10.5, 29.0], "elements": "Si Si O O Si O O Si O Si Si Si O O O O Si Si O O O O Si O O O O O Si O Si O O O O O Si O Si O Si O O O O O O O O O Si O Si Si Si Si O Si O O O O O Si Si O O O O O O Si O O O O O O Hf O O O O O Hf O O Hf O Hf O O Hf O O O Hf Hf O Hf Hf O O Hf O O O O Hf Hf O Hf Hf Hf O O O O Hf O O O O O O O Hf O Hf Hf O O Hf O O O O Hf Hf Hf O Hf O O O Ge O O O O Ge O Be Ge O O O O Ge Ge Ge Be O O O O", "tags": "1001111011100101110100101010010110101001110001111110100011100001001110101122122121122222211111211212222112122221212111122211111121222121212111221111111111111111111111", "positions_angstrom": [[9.49, 6.576, 13.932], [10.06, 7.42, 6.429], [2.42, 7.739, 7.568], [3.798, 8.116, 9.881], [10.698, 1.154, 14.718], [0.579, 3.462, 9.545], [6.116, 5.493, 10.363], [6.4, 3.985, 6.976], [5.79, 10.434, 10.91], [2.102, 1.556, 12.242], [8.298, 2.322, 11.556], [7.18, 6.887, 6.123], [9.618, 8.591, 7.481], [3.579, 1.493, 12.911], [2.889, 2.609, 8.492], [0.747, 9.409, 9.817], [0.465, 3.453, 11.151], [7.443, 4.798, 9.729], [6.654, 5.325, 6.033], [-0.065, 4.874, 11.646], [2.307, 5.9, 5.772], [6.117, 7.909, 5.393], [4.833, 4.969, 11.252], [0.992, 3.598, 6.966], [4.014, 4.14, 10.145], [8.722, 7.001, 5.564], [10.749, 7.185, 10.621], [6.251, 1.048, 8.54], [8.091, 9.01, 7.846], [5.051, 3.944, 12.455], [3.432, 8.661, 8.418], [2.068, 0.806, 10.804], [1.153, 1.001, 13.415], [0.709, 1.144, 8.413], [7.755, 3.609, 10.768], [4.889, 4.062, 7.545], [9.623, 6.159, 11.097], [2.571, 5.163, 8.246], [4.986, 8.916, 6.018], [2.234, 8.349, 11.887], [1.597, 0.173, 9.369], [10.301, 9.303, 12.213], [0.806, 8.001, 5.525], [0.138, 6.085, 7.19], [6.625, 2.439, 6.395], [7.492, 9.298, 12.65], [8.051, 1.082, 10.571], [8.866, 6.691, 12.425], [9.919, 2.33, 11.683], [8.646, 5.87, 9.86], [3.717, 7.831, 11.47], [2.778, 10.134, 8.411], [0.784, 8.571, 11.184], [1.266, 2.675, 8.301], [3.678, 4.028, 8.612], [6.469, 0.862, 6.915], [3.981, 6.266, 11.741], [5.97, 9.772, 12.385], [7.617, 2.197, 13.004], [7.447, 4.266, 8.175], [7.717, 10.283, 6.859], [4.834, 8.659, 7.624], [3.55, 8.438, 5.331], [6.917, 0.263, 9.807], [1.484, 5.181, 7.021], [7.299, 7.582, 7.609], [1.851, 3.116, 11.912], [7.711, 9.43, 9.34], [4.842, 2.631, 14.755], [5.354, 0.035, 5.99], [4.832, 8.615, 12.362], [2.321, 7.546, 5.953], [5.861, 2.098, 18.278], [0.636, 6.555, 18.797], [4.234, 4.272, 23.477], [6.68, 7.766, 23.525], [8.37, 0.96, 19.928], [7.0, 6.015, 21.713], [8.116, 0.767, 21.993], [0.828, 5.02, 16.448], [4.279, 6.011, 21.517], [9.001, 2.69, 17.843], [3.656, 9.98, 17.606], [9.533, 9.514, 21.516], [8.117, 4.266, 21.999], [9.487, 7.767, 23.474], [4.233, 0.767, 23.468], [2.868, 7.764, 21.994], [6.675, 0.762, 23.518], [1.727, 4.422, 18.242], [5.146, 5.322, 15.225], [1.476, 2.351, 18.327], [8.812, 9.614, 19.312], [5.362, 7.62, 19.626], [9.481, 0.769, 23.469], [7.334, 3.317, 16.033], [4.686, 9.449, 19.352], [10.781, 6.014, 23.102], [5.919, 5.49, 17.775], [2.868, 4.266, 21.999], [5.533, 9.512, 23.096], [6.998, 2.517, 21.71], [1.753, 9.515, 21.715], [7.096, 3.695, 18.252], [8.936, 9.232, 17.427], [6.679, 4.262, 23.528], [10.711, 4.194, 19.496], [9.527, 2.52, 21.516], [5.53, 6.013, 23.104], [2.865, 0.766, 21.997], [4.278, 2.522, 21.518], [9.34, 5.856, 19.368], [8.12, 7.764, 21.998], [4.301, 2.594, 19.301], [1.749, 6.014, 21.708], [3.411, 0.77, 19.771], [0.98, 0.625, 16.05], [8.486, 7.673, 19.86], [10.007, 2.223, 19.422], [9.485, 4.272, 23.474], [4.281, 9.512, 21.512], [1.748, 2.515, 21.707], [8.612, 5.262, 17.623], [1.708, 8.641, 17.146], [3.087, 6.14, 18.033], [10.19, 2.649, 15.016], [1.749, 0.397, 17.815], [9.326, 0.315, 14.355], [10.78, 9.514, 23.104], [4.661, 5.839, 19.423], [1.43, 7.762, 23.524], [1.424, 0.766, 23.526], [5.53, 2.515, 23.103], [5.622, 4.113, 19.762], [1.428, 4.262, 23.525], [8.197, 4.222, 19.921], [4.237, 7.765, 23.467], [6.79, 1.859, 14.742], [10.779, 2.515, 23.101], [7.118, 9.157, 16.788], [10.693, 0.17, 19.052], [9.274, 4.052, 16.075], [7.004, 9.513, 21.705], [9.527, 6.017, 21.516], [8.839, 5.363, 14.711], [5.8, 6.481, 16.316], [3.61, 3.556, 17.299], [2.691, 4.36, 14.672], [5.597, 0.301, 13.585], [4.912, 8.026, 16.702], [9.063, 9.378, 13.399], [3.058, 4.284, 19.836], [4.438, 2.797, 13.16], [4.103, 3.98, 15.65], [6.96, 0.284, 15.817], [7.202, 7.352, 15.913], [9.263, 8.075, 14.531], [3.37, 9.886, 14.856], [1.749, 5.804, 15.077], [2.008, 7.5, 18.438], [3.325, 8.713, 16.095], [4.076, 0.326, 13.93], [6.616, 9.685, 18.675], [2.852, 7.115, 15.352], [0.612, 6.331, 13.897], [2.846, 8.192, 19.785]]}, "run_times": ["melt and quench of 2 cells with the learned potential PET-MAD, 64 runs (166 atoms): 2,776 to 7,722 s each on 4 vCPUs (AMD EPYC, Intel Xeon).", "r²SCAN relaxation, 128 runs (166 atoms): 108 to 814 s each on 16 vCPUs (AMD EPYC, Intel Xeon).", "HSE06 single point, 4 runs (166 atoms): 473 to 689 s each on 16 vCPUs (AMD EPYC)."]}